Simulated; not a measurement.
{"material": "Ba₀.₅Pb₀.₅TiO₃/KTaO₃ on NdScO₃(001)", "family": "junctions of perovskite oxides", "design": {"substrate": "NdScO3", "face": "001", "first": "Ba0.5Pb0.5TiO3", "second": "KTaO3"}, "junction": "Ba₀.₅Pb₀.₅TiO₃/KTaO₃ on NdScO₃(001)", "structure": "perovskite", "substrate": "NdScO₃", "face": "(001)", "method": {"program": "dft", "version": "0.2.0 for most permittivities and relaxations of superlattices", "settings": "PAW at 520 eV. Each layer is relaxed in r²SCAN as a strained bulk crystal. Its band edges are those of a dielectric-dependent hybrid, which is PBE0 with its share of exact exchange set once to the inverse of the layer's electronic permittivity in r²SCAN. r²SCAN adds the shifts from a finer k-mesh and from spin–orbit coupling. The potentials at the atoms of an r²SCAN superlattice line up the two layers, whose middles are held while the interfaces relax, and the barriers are the mean of its two interfaces'."}, "check_against_measurements": {"summary": "The barrier for holes was compared with five measured junctions (Schafranek et al., 2011; Treske et al., 2015; Baniecki et al., 2017; Kim et al., 2019; Hoffmann et al., 2026), which are too few for a verdict. Two of the five are photoemission values that their authors think 0.3 and 0.4 eV too small, and two more junctions were left out since laboratories disagree. Its mean error was 0.58 eV in a value, more than the measured values' mean size of 0.34 eV, and 0.43 eV in a change between two junctions, which beats predicting no change (0.73 eV) only through one of the five. Two barriers calculated as 1.1 eV were measured as 0.16 and 0.30 eV, and one calculated as −0.54 eV as 0.15 eV. HSE06, which hadn't been chosen beforehand, did better on the same five, with 0.37 eV in a value and 0.16 eV in a change. The barrier for electrons did worse than predicting no change, with a mean error of 1.2 eV on six junctions, whose values were derived from valence offsets and gaps, or from tunnelling fits that their authors call underestimates (Kim et al., 2017 and 2019; Cho et al., 2021). Alloys and the gaps are unchecked.", "properties": {"barrier for holes": {"bar": "missed, with too few cases, an error in a change of 0.43 eV, against a bar of 0.35 and 0.73 for predicting no change, and an error in a value of 0.58 eV, against a bar of 0.17", "least_change_taken_as_resolved": "0.75 eV"}}, "failed": {"barrier for electrons": "an error in a change of 0.83 eV, against a bar of 0.13 and 0.27 for predicting no change"}}, "warnings": "An alloy is one small ordered cell, the interfaces are undoped, and the atoms don't vibrate. Whether a layer could be grown, or would relax its strain, separate or take another structure, is untested. Each bulk layer keeps a centre of inversion, so a ferroelectric is calculated unpolarised. The superlattice's free planes can polarise. In five junctions with a titanate, barring their moves in the plane changed the r²SCAN line-up by up to 0.05 eV. Relaxed in the DFT code's r²SCAN, eleven alloys' lattice constants lay from 0.1% below to 0.8% above the interpolated ones, so an alloy's strains can be out by that much. Two B cations in equal amounts are in rock-salt order, whose gap may be far from a random alloy's. The layers share an AO plane at one interface and a BO₂ plane at the other, and the barriers are the mean of the two. Those planes leave no charge even where the cations' valences differ, so any electron gas is left out.", "definitions": "The barrier for electrons is the second layer's conduction edge less the first's, and that for holes is the first's valence edge less the second's. Of the four methods, the last is the result, and the only one that the check against measurements speaks of. The substrate only sets the lattice in the plane. Strain is positive under tension, against a lattice that in an alloy is interpolated linearly between calculated ones.", "barriers_from_the_first_layer_into_the_second_eV": {"r²SCAN": {"electrons": 0.303, "holes": 0.378}, "HSE06": {"electrons": 0.177, "holes": 0.637}, "dielectric-dependent hybrid": {"electrons": 0.38, "holes": 0.835}, "that hybrid with spin–orbit coupling": {"electrons": 0.256, "holes": 0.847}}, "calculated_alignment": "straddling (type I)", "layers": [{"material": "Ba₀.₅Pb₀.₅TiO₃", "is_an_ordered_model_of_an_alloy": true, "strains_along_the_cell_vectors_in_the_plane_percent": [1.37, 1.37], "principal_strains_in_the_plane_percent": [1.37, 1.37], "strain_along_the_growth_percent": -0.99, "mean_bonds_A": {"Ti–O": 1.994}, "mean_B_O_B_angles_degrees": {"in the plane": 179.3, "across the plane": 180.0}, "electronic_permittivity_r2scan": 6.76, "share_of_exact_exchange": 0.148, "orbitals_of_the_edges_r2scan": {"valence": {"O 2p": 0.758, "Pb 6s": 0.241}, "conduction": {"Ti 3d": 0.998}}, "gap_eV": {"r²SCAN": 1.895, "HSE06": 2.711, "dielectric-dependent hybrid": 2.644, "that hybrid with spin–orbit coupling": 2.615}, "structure_before_relaxing_A": {"symbols": ["O", "O", "O", "O", "O", "O", "O", "O", "O", "O", "O", "O", "Ti", "Ti", "Ti", "Ti", "Ba", "Pb", "Ba", "Pb"], "cell": [[5.683, 0.0, 0.0], [0.0, 5.683, 0.0], [0.0, 0.0, 7.864365]], "positions": [[1.278675, 1.562825, -0.196586], [4.120175, 1.278675, 0.196586], [1.562825, 4.404325, -0.196586], [4.404325, 4.120175, 0.196586], [0.284183, 0.0, 1.966091], [2.557317, 2.8415, 1.966091], [1.278675, 1.562825, 4.128769], [4.120175, 1.278675, 3.735596], [1.562825, 4.404325, 4.128769], [4.404325, 4.120175, 3.735596], [-0.284183, 0.0, 5.898274], [3.125683, 2.8415, 5.898274], [0.0, 0.0, 0.0], [2.8415, 2.8415, 0.0], [0.0, 0.0, 3.932183], [2.8415, 2.8415, 3.932183], [2.8415, 0.0, 1.966091], [0.0, 2.8415, 1.966091], [2.8415, 0.0, 5.898274], [0.0, 2.8415, 5.898274]]}, "structure_after_relaxing_A": {"symbols": ["O", "O", "O", "O", "O", "O", "O", "O", "O", "O", "O", "O", "Ti", "Ti", "Ti", "Ti", "Ba", "Pb", "Ba", "Pb"], "cell": [[5.683, 0.0, 0.0], [0.0, 5.683, 0.0], [0.0, 0.0, 7.850546]], "positions": [[1.412197, 1.429304, 7.850356], [4.270785, 1.429284, 0.000337], [1.412215, 4.253716, 7.850209], [4.270803, 4.253696, 0.00019], [0.000311, -0.000163, 1.962637], [2.841083, 2.841595, 1.962637], [1.412197, 1.429304, 3.925463], [4.270785, 1.429284, 3.924936], [1.412215, 4.253716, 3.92561], [4.270803, 4.253696, 3.925083], [5.682689, 0.000163, 5.88791], [2.841917, 2.841405, 5.88791], [-0.0, -0.0, 0.0], [2.8415, 2.8415, 0.0], [-0.0, -0.0, 3.925273], [2.8415, 2.8415, 3.925273], [2.841466, 2e-05, 1.962637], [-2.5e-05, 2.841593, 1.962637], [2.841534, -2e-05, 5.88791], [2.5e-05, 2.841407, 5.88791]]}}, {"material": "KTaO₃", "is_an_ordered_model_of_an_alloy": false, "strains_along_the_cell_vectors_in_the_plane_percent": [0.71, 0.71], "principal_strains_in_the_plane_percent": [0.71, 0.71], "strain_along_the_growth_percent": -0.25, "mean_bonds_A": {"Ta–O": 2.003}, "mean_B_O_B_angles_degrees": {"in the plane": 180.0, "across the plane": 180.0}, "electronic_permittivity_r2scan": 4.93, "share_of_exact_exchange": 0.203, "orbitals_of_the_edges_r2scan": {"valence": {"O 2p": 1.0}, "conduction": {"Ta 5d": 1.0}}, "gap_eV": {"r²SCAN": 2.575, "HSE06": 3.524, "dielectric-dependent hybrid": 3.859, "that hybrid with spin–orbit coupling": 3.717}, "structure_before_relaxing_A": {"symbols": ["O", "O", "O", "O", "O", "O", "O", "O", "O", "O", "O", "O", "Ta", "Ta", "Ta", "Ta", "K", "K", "K", "K"], "cell": [[5.683, 0.0, 0.0], [0.0, 5.683, 0.0], [0.0, 0.0, 7.946252]], "positions": [[1.278675, 1.562825, -0.198666], [4.120175, 1.278675, 0.198666], [1.562825, 4.404325, -0.198666], [4.404325, 4.120175, 0.198666], [0.284136, 0.0, 1.986563], [2.557364, 2.8415, 1.986563], [1.278675, 1.562825, 4.171792], [4.120175, 1.278675, 3.77446], [1.562825, 4.404325, 4.171792], [4.404325, 4.120175, 3.77446], [-0.284136, 0.0, 5.959689], [3.125636, 2.8415, 5.959689], [0.0, 0.0, 0.0], [2.8415, 2.8415, 0.0], [0.0, 0.0, 3.973126], [2.8415, 2.8415, 3.973126], [2.8415, 0.0, 1.986563], [0.0, 2.8415, 1.986563], [2.8415, 0.0, 5.959689], [0.0, 2.8415, 5.959689]]}, "structure_after_relaxing_A": {"symbols": ["O", "O", "O", "O", "O", "O", "O", "O", "O", "O", "O", "O", "Ta", "Ta", "Ta", "Ta", "K", "K", "K", "K"], "cell": [[5.683, 0.0, 0.0], [0.0, 5.683, 0.0], [0.0, 0.0, 7.960002]], "positions": [[1.420887, 1.420616, 7.960367], [4.262387, 1.420884, -0.000365], [1.420613, 4.262116, 7.960367], [4.262113, 4.262384, -0.000365], [-6.5e-05, 0.000105, 1.990001], [2.841565, 2.841605, 1.990001], [1.420887, 1.420616, 3.979636], [4.262387, 1.420884, 3.980366], [1.420613, 4.262116, 3.979636], [4.262113, 4.262384, 3.980366], [5.683065, -0.000105, 5.970002], [2.841435, 2.841395, 5.970002], [0.0, 0.0, 0.0], [2.8415, 2.8415, 0.0], [-0.0, 0.0, 3.980001], [2.8415, 2.8415, 3.980001], [2.841745, -0.000433, 1.990001], [-0.000245, 2.841067, 1.990001], [2.841255, 0.000433, 5.970002], [0.000245, 2.841933, 5.970002]]}}], "superlattice": {"thicknesses_A": {"Ba₀.₅Pb₀.₅TiO₃": 21.6, "KTaO₃": 25.9}, "atoms_held": [1, 3, 6, 8, 11, 14, 17, 20, 23, 26, 29, 31, 34, 36, 39, 42, 45, 48, 51, 53, 56, 59, 63, 66, 70, 73, 76, 79, 82, 85, 89, 92, 95, 98, 102, 105, 108, 111, 115, 118], "structure_before_relaxing_A": {"symbols": ["O", "O", "O", "O", "O", "O", "O", "O", "O", "O", "O", "O", "O", "O", "O", "O", "O", "O", "O", "O", "O", "O", "O", "O", "O", "O", "O", "O", "O", "O", "O", "O", "O", "Ti", "Ti", "Ti", "Ti", "Ti", "Ti", "Ti", "Ti", "Ti", "Ti", "Ti", "Ba", "Ba", "Ba", "Pb", "Pb", "Pb", "Ba", "Ba", "Pb", "Pb", "Pb", "O", "O", "O", "O", "O", "O", "O", "O", "O", "O", "O", "O", "O", "O", "O", "O", "O", "O", "O", "O", "O", "O", "O", "O", "O", "O", "O", "O", "O", "O", "O", "O", "O", "O", "O", "O", "O", "O", "O", "Ta", "Ta", "Ta", "Ta", "Ta", "Ta", "Ta", "Ta", "Ta", "Ta", "Ta", "Ta", "Ta", "K", "K", "K", "K", "K", "K", "K", "K", "K", "K", "K", "K", "K"], "cell": [[5.683, 0.0, 0.0], [0.0, 5.683, 0.0], [0.0, 0.0, 47.459008]], "positions": [[1.412197, 1.429304, 47.458818], [1.412197, 1.429304, 7.850356], [1.412197, 1.429304, 15.700902], [4.270785, 1.429284, 7.850883], [4.270785, 1.429284, 15.701429], [1.412215, 4.253716, 47.458671], [1.412215, 4.253716, 7.850209], [1.412215, 4.253716, 15.700755], [4.270803, 4.253696, 7.850736], [4.270803, 4.253696, 15.701282], [0.000311, 5.682837, 1.962637], [0.000311, 5.682837, 9.813183], [0.000311, 5.682837, 17.663729], [2.841083, 2.841595, 1.962637], [2.841083, 2.841595, 9.813183], [2.841083, 2.841595, 17.663729], [1.412197, 1.429304, 3.925463], [1.412197, 1.429304, 11.776009], [1.412197, 1.429304, 19.626555], [4.270785, 1.429284, 3.924936], [4.270785, 1.429284, 11.775482], [4.270785, 1.429284, 19.626028], [1.412215, 4.253716, 3.92561], [1.412215, 4.253716, 11.776156], [1.412215, 4.253716, 19.626702], [4.270803, 4.253696, 3.925083], [4.270803, 4.253696, 11.775629], [4.270803, 4.253696, 19.626175], [5.682689, 0.000163, 5.88791], [5.682689, 0.000163, 13.738456], [2.841917, 2.841405, 5.88791], [2.841917, 2.841405, 13.738456], [2.841917, 2.841405, 21.589002], [0.0, 0.0, -0.0], [0.0, 0.0, 7.850546], [0.0, 0.0, 15.701092], [2.8415, 2.8415, 7.850546], [2.8415, 2.8415, 15.701092], [0.0, 0.0, 3.925273], [0.0, 0.0, 11.775819], [0.0, 0.0, 19.626365], [2.8415, 2.8415, 3.925273], [2.8415, 2.8415, 11.775819], [2.8415, 2.8415, 19.626365], [2.841466, 2e-05, 1.962637], [2.841466, 2e-05, 9.813183], [2.841466, 2e-05, 17.663729], [5.682975, 2.841593, 1.962637], [5.682975, 2.841593, 9.813183], [5.682975, 2.841593, 17.663729], [2.841534, 5.68298, 5.88791], [2.841534, 5.68298, 13.738456], [2.5e-05, 2.841407, 5.88791], [2.5e-05, 2.841407, 13.738456], [2.5e-05, 2.841407, 21.589002], [1.420887, 1.420616, 23.579367], [1.420887, 1.420616, 31.539369], [1.420887, 1.420616, 39.499371], [4.262387, 1.420884, 23.578637], [4.262387, 1.420884, 31.538639], [4.262387, 1.420884, 39.498641], [4.262387, 1.420884, 47.458643], [1.420613, 4.262116, 23.579367], [1.420613, 4.262116, 31.539369], [1.420613, 4.262116, 39.499371], [4.262113, 4.262384, 23.578637], [4.262113, 4.262384, 31.538639], [4.262113, 4.262384, 39.498641], [4.262113, 4.262384, 47.458643], [5.682935, 0.000105, 25.569003], [5.682935, 0.000105, 33.529005], [5.682935, 0.000105, 41.489007], [2.841565, 2.841605, 25.569003], [2.841565, 2.841605, 33.529005], [2.841565, 2.841605, 41.489007], [1.420887, 1.420616, 27.558638], [1.420887, 1.420616, 35.51864], [1.420887, 1.420616, 43.478642], [4.262387, 1.420884, 27.559368], [4.262387, 1.420884, 35.51937], [4.262387, 1.420884, 43.479372], [1.420613, 4.262116, 27.558638], [1.420613, 4.262116, 35.51864], [1.420613, 4.262116, 43.478642], [4.262113, 4.262384, 27.559368], [4.262113, 4.262384, 35.51937], [4.262113, 4.262384, 43.479372], [6.5e-05, 5.682895, 21.589002], [6.5e-05, 5.682895, 29.549004], [6.5e-05, 5.682895, 37.509006], [6.5e-05, 5.682895, 45.469008], [2.841435, 2.841395, 29.549004], [2.841435, 2.841395, 37.509006], [2.841435, 2.841395, 45.469008], [-0.0, 0.0, 23.579002], [-0.0, 0.0, 31.539004], [-0.0, 0.0, 39.499006], [2.8415, 2.8415, 23.579002], [2.8415, 2.8415, 31.539004], [2.8415, 2.8415, 39.499006], [2.8415, 2.8415, -0.0], [-0.0, 0.0, 27.559003], [-0.0, 0.0, 35.519005], [-0.0, 0.0, 43.479007], [2.8415, 2.8415, 27.559003], [2.8415, 2.8415, 35.519005], [2.8415, 2.8415, 43.479007], [2.841745, 5.682567, 25.569003], [2.841745, 5.682567, 33.529005], [2.841745, 5.682567, 41.489007], [5.682755, 2.841067, 25.569003], [5.682755, 2.841067, 33.529005], [5.682755, 2.841067, 41.489007], [2.841255, 0.000433, 21.589002], [2.841255, 0.000433, 29.549004], [2.841255, 0.000433, 37.509006], [2.841255, 0.000433, 45.469008], [0.000245, 2.841933, 29.549004], [0.000245, 2.841933, 37.509006], [0.000245, 2.841933, 45.469008]]}, "structure_after_relaxing_A": {"symbols": ["O", "O", "O", "O", "O", "O", "O", "O", "O", "O", "O", "O", "O", "O", "O", "O", "O", "O", "O", "O", "O", "O", "O", "O", "O", "O", "O", "O", "O", "O", "O", "O", "O", "Ti", "Ti", "Ti", "Ti", "Ti", "Ti", "Ti", "Ti", "Ti", "Ti", "Ti", "Ba", "Ba", "Ba", "Pb", "Pb", "Pb", "Ba", "Ba", "Pb", "Pb", "Pb", "O", "O", "O", "O", "O", "O", "O", "O", "O", "O", "O", "O", "O", "O", "O", "O", "O", "O", "O", "O", "O", "O", "O", "O", "O", "O", "O", "O", "O", "O", "O", "O", "O", "O", "O", "O", "O", "O", "O", "Ta", "Ta", "Ta", "Ta", "Ta", "Ta", "Ta", "Ta", "Ta", "Ta", "Ta", "Ta", "Ta", "K", "K", "K", "K", "K", "K", "K", "K", "K", "K", "K", "K", "K"], "cell": [[5.683, 0.0, 0.0], [0.0, 5.683, 0.0], [0.0, 0.0, 47.459008]], "positions": [[1.380206, 1.409719, 47.486227], [1.412197, 1.429304, 7.850356], [1.466832, 1.447938, 15.708377], [4.270785, 1.429284, 7.850883], [4.318117, 1.408905, 15.704609], [1.380224, 4.273301, 47.48608], [1.412215, 4.253716, 7.850209], [1.46685, 4.235082, 15.70823], [4.270803, 4.253696, 7.850736], [4.318135, 4.274075, 15.704462], [-0.017775, 5.682837, 1.965118], [0.000311, 5.682837, 9.813183], [0.009232, 5.682837, 17.668737], [2.720116, 2.841595, 1.965715], [2.841083, 2.841595, 9.813183], [2.797723, 2.841595, 17.682911], [1.346059, 1.412713, 3.924462], [1.412197, 1.429304, 11.776009], [1.326884, 1.426287, 19.633515], [4.203551, 1.440718, 3.933927], [4.270785, 1.429284, 11.775482], [4.234573, 1.45201, 19.626079], [1.346077, 4.270307, 3.924609], [1.412215, 4.253716, 11.776156], [1.326902, 4.256733, 19.633662], [4.203569, 4.242262, 3.934074], [4.270803, 4.253696, 11.775629], [4.234591, 4.23097, 19.626226], [5.678784, 0.000163, 5.904475], [5.682689, 0.000163, 13.738456], [2.748522, 2.841405, 5.887371], [2.841917, 2.841405, 13.738456], [2.735989, 2.841405, 21.610908], [0.135417, 0.0, -0.062889], [0.0, 0.0, 7.850546], [-0.10391, 0.0, 15.712226], [2.8415, 2.8415, 7.850546], [2.746656, 2.8415, 15.703519], [0.114057, 0.0, 3.89611], [0.0, 0.0, 11.775819], [0.110596, 0.0, 19.639537], [3.013693, 2.8415, 3.947112], [2.8415, 2.8415, 11.775819], [3.040035, 2.8415, 19.629719], [2.908208, 2e-05, 1.957328], [2.841466, 2e-05, 9.813183], [2.856425, 2e-05, 17.696911], [5.912307, 2.841593, 2.004575], [5.682975, 2.841593, 9.813183], [5.802485, 2.841593, 17.649402], [2.876995, 5.68298, 5.897929], [2.841534, 5.68298, 13.738456], [0.163392, 2.841407, 5.925886], [2.5e-05, 2.841407, 13.738456], [0.247445, 2.841407, 21.403891], [1.394258, 1.42483, 23.580298], [1.420887, 1.420616, 31.539369], [1.423784, 1.422198, 39.497336], [4.243434, 1.423243, 23.582584], [4.262387, 1.420884, 31.538639], [4.262038, 1.42249, 39.495426], [4.224996, 1.4295, 47.464477], [1.393984, 4.257902, 23.580298], [1.420613, 4.262116, 31.539369], [1.42351, 4.260534, 39.497336], [4.24316, 4.260025, 23.582584], [4.262113, 4.262384, 31.538639], [4.261764, 4.260778, 39.495426], [4.224722, 4.253768, 47.464477], [5.674017, 0.000105, 25.574059], [5.682935, 0.000105, 33.529005], [5.682044, 0.000105, 41.484251], [2.829851, 2.841605, 25.569497], [2.841565, 2.841605, 33.529005], [2.847088, 2.841605, 41.48229], [1.424379, 1.419807, 27.561012], [1.420887, 1.420616, 35.51864], [1.430146, 1.420958, 43.466331], [4.264593, 1.422463, 27.560041], [4.262387, 1.420884, 35.51937], [4.268065, 1.423657, 43.478481], [1.424105, 4.262925, 27.561012], [1.420613, 4.262116, 35.51864], [1.429872, 4.261774, 43.466331], [4.264319, 4.260805, 27.560041], [4.262113, 4.262384, 35.51937], [4.267791, 4.259611, 43.478481], [-0.015915, 5.682895, 21.61465], [-0.00066, 5.682895, 29.550117], [6.5e-05, 5.682895, 37.509006], [0.010943, 5.682895, 45.464922], [2.840995, 2.841395, 29.549314], [2.841435, 2.841395, 37.509006], [2.815928, 2.841395, 45.451432], [0.080666, 0.0, 23.572568], [0.0, 0.0, 31.539004], [-0.000822, 0.0, 39.509308], [2.942775, 2.8415, 23.583082], [2.8415, 2.8415, 31.539004], [2.841111, 2.8415, 39.482865], [2.958135, 2.8415, -0.071692], [-0.002468, 0.0, 27.557844], [0.0, 0.0, 35.519005], [7.9e-05, 0.0, 43.502435], [2.839281, 2.8415, 27.562517], [2.8415, 2.8415, 35.519005], [2.838974, 2.8415, 43.441393], [2.858262, 5.682567, 25.580057], [2.841745, 5.682567, 33.529005], [2.842772, 5.682567, 41.482851], [5.708269, 2.841067, 25.580684], [5.682755, 2.841067, 33.529005], [5.683008, 2.841067, 41.483635], [2.900507, 0.000433, 21.56198], [2.840741, 0.000433, 29.551161], [2.841255, 0.000433, 37.509006], [2.870718, 0.000433, 45.453649], [-0.0007, 2.841933, 29.551074], [0.000245, 2.841933, 37.509006], [0.031263, 2.841933, 45.470426]]}}, "run_times": ["r²SCAN relaxation of a strained layer in the DFT code, 4 runs (20 atoms): 31 to 58 s each on 16 vCPUs (Intel Xeon).", "r²SCAN bands and permittivity of a strained layer in the DFT code, 2 runs (20 atoms): 42 to 162 s each on 16 vCPUs (AMD EPYC, Intel Xeon).", "r²SCAN, HSE06, dielectric-dependent hybrid and spin–orbit levels of a strained layer in the DFT code, 2 runs (20 atoms): 84 to 178 s each on 16 vCPUs (AMD EPYC).", "r²SCAN relaxation of the superlattice (120 atoms): 558 s on 16 vCPUs (Intel Xeon)."]}